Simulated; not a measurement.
{"formula": "BaPbGeS4", "space_group": "P2_1/m", "property": "refractive index and optical absorption", "method": {"name": "r²SCAN+rVV10 by independent particles, moved to HSE06's gap, without excitons, local fields, phonons or spin–orbit coupling", "program": "dft", "known_error": "In our tests on 54 crystals with direct gaps over 1.2 eV, it missed the refractive index measured below the gap by 3% on average, while Abbe numbers were about a quarter too high, and absorption near the edge was often only half the measured."}, "notes": ["If p, d or f levels of Pb form a band edge, spin–orbit coupling mixes them, which can brighten a weak or forbidden transition, though not one that parity forbids, and can shrink the spread between polarisations.", "The onsets share the error of HSE06's gap. In our tests on 56 compounds of Tl, Pb or Bi, HSE06 without spin–orbit coupling missed the measured gap by 0.5 eV on average, and was usually too wide.", "Coordinates of k are in the reciprocal axes of the conventional cell.", "The remaining notes are on the crystal's structure and ground state.", "The gap in r²SCAN+rVV10 is typically 20 to 30% too narrow, by our tests.", "With spin–orbit coupling a gap in r²SCAN+rVV10 is usually too narrow, so it needn't be nearer the real one than the gap without."], "caution": "Some of these results are doubtful; see the notes after them.", "values": {"refractive_index_at_long_wavelengths": 2.46, "electronic_permittivity": 6.07, "refractive_index_at_589_nm": 2.6, "refractive_index_at_589_nm_by_polarisation": {"along b": 2.56, "at 35° from a": 2.62, "at 17° from c": 2.64}, "birefringence_at_long_wavelengths": 0.079, "birefringence_at_589_nm": 0.077, "abbe_number": 14, "onset_of_direct_absorption_at_1_per_μm_eV": 3.46, "onset_above_band_gap_eV": 0.28, "onset_of_direct_absorption_at_10_per_μm_eV": 3.78, "direct_absorption_at_589_nm_per_μm": 0, "efficiency_of_an_ideal_solar_cell_0.5_μm_thick_by_direct_absorption_percent": 1.4}, "structure": {"cell": {"a": 6.718, "b": 6.726, "c": 8.548, "beta": 108.72}, "sites": [["Ba", "2e", 0.2212, 0.25, 0.431], ["Pb", "2e", 0.27, 0.25, 0.9581], ["Ge", "2e", 0.7146, 0.25, 0.804], ["S", "2e", 0.9061, 0.25, 0.0677], ["S", "2e", 0.9117, 0.25, 0.6397], ["S", "4f", 0.4979, 0.0076, 0.2521]], "relaxed_in": "r²SCAN+rVV10", "starting_structure": "a calculated one from the Alexandria database"}, "ground_state": {"method": "r²SCAN+rVV10", "program": "dft", "energy_above_hull_meV_per_atom": 0, "magnetic_order": "none"}, "notes_on_the_results": {"notes": ["Every transition is moved up by 0.56 eV, which makes the least direct gap 3.21 eV, as in HSE06. The band gap in HSE06 is 3.18 eV, and without phonons nothing is absorbed between the two.", "The transition across r²SCAN+rVV10's least direct gap, at the zone-boundary point k = (0.5, 0, −0.5), is weak: its Kane energy 2|p|²/m is 0.10 eV, as a mean over polarisations. The first transition at that point whose mean Kane energy is 1 eV or more lies 0.97 eV higher.", "Some polarisation reaches 1 per μm at 3.44 eV, and at 3.64 eV all of them do, a spread of 0.20 eV. The first polarisation lies at 6° from a and the last at 8° from c, 85° apart.", "Up to 10 eV, the mean ε₂, smoothed by 0.1 eV, has a peak of 13 at 5.5 eV.", "Sunlight (AM1.5G) offers 1.1 mA/cm² above the band gap of 3.18 eV, of which a film 500 nm thick on a mirror, with no reflection at its front, absorbs 0.5. With only the radiative loss of a perfect absorber with that gap, a film's efficiency would be 1.4%.", "Spin–orbit coupling, which is left out, narrows the least direct gap by 0.20 eV, and may move the onsets by as much."]}, "run_times": {"this_property": ["HSE06 single point with band energies (14 atoms, 24 k-points, bands at 8 k-points): 33 s on 16 vCPUs (Intel Xeon).", "r²SCAN+rVV10 single point with independent-particle optics (14 atoms, 54 k-points, 139 bands, k·p interpolation between the k-points): 2.0 min on 4 vCPUs (Intel Xeon).", "r²SCAN+rVV10 single point with independent-particle optics (14 atoms, 54 k-points, 1 k-point for the optics, 39 empty bands): 54 s on 4 vCPUs (Intel Xeon).", "Together these used 20 vCPU-minutes."]}}